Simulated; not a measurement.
{"formula": "Ta3GaC2", "space_group": "P6_3/mmc", "property": "dilute substitutional solute", "of": {"solute": "Cu"}, "method": {"name": "r²SCAN supercell, relaxed in a fixed cell and corrected for its strain", "program": "dft", "known_error": "In pure non-magnetic metals, plain r²SCAN missed 22 measured heats of solution by 0.13 eV on average and up to 0.5, 32 changes of volume by 0.6 Å³ and up to 3.8, with transition metals' the worst, and 18 bindings with a vacancy by 0.07 eV and up to 0.2, and all three heats at saturation were 0.3 to 0.7 eV too high; no compound was checked."}, "notes": ["One atom of Cu took the place of one of Ga or Ta or C in a supercell of 108 atoms that repeats every 9.3 Å, and the atoms were relaxed in the fixed cell. Each of four unlike sites was calculated.", "An element's sites are numbered in the order in which the structure lists them.", "The values leave out spin–orbit coupling."], "structure": {"cell": {"a": 3.095, "c": 18.964}, "sites": [["Ta", "2a", 0, 0, 0], ["Ta", "4f", "1/3", "2/3", 0.1354], ["Ga", "2b", 0, 0, 0.25], ["C", "4f", "1/3", "2/3", 0.5689]], "relaxed_in": "r²SCAN", "starting_structure": "a calculated one, made by putting other elements into a structure from the Materials Project or the Crystallography Open Database and relaxing it with the learned potential PET-OMat"}, "values": {"replaces": "Ga", "heat_of_solution_from_its_element_eV": 0.72, "chemical_potential_of_the_replaced_atom_for_that_heat_from_its_element_eV": -0.29, "heat_of_solution_at_saturation_eV": 0.76, "change_of_volume_Å3_per_solute_atom": 0.0}, "ground_state": {"method": "r²SCAN", "program": "dft", "energy_above_hull_meV_per_atom": 0, "magnetic_order": "none"}, "notes_on_the_results": {"notes": ["Its heat of solution on Ga is 0.72 eV, counted from fcc Cu (space group Fm-3m). That is for the growth of the host that favours the solute most, with a chemical potential, counted from the element at 0 K, of −0.29 eV for Ga, in equilibrium with solid Ta₄C₃ from our own calculations and solid Ta₂C from the Materials Project. The heat would be 2.26 eV on Ta2, 3.46 eV on C and 3.99 eV on Ta1, in the growth that favours each. So those differences needn't be site preferences. The Cu prefers the site of Ga to that of Ta2 by 1.86 eV where the host is grown poorest in Ga or C, and the site of Ga to that of Ta2 by 1.26 eV where it is poorest in Ta. At saturation the heat on Ga is 0.76 eV, with chemical potentials, counted from the elements at 0 K, of −0.04 eV for Cu and −0.29 eV for Ga, in equilibrium with solid Ta₄C₃ from our own calculations, solid Ta₂C from the Materials Project and solid Cu₃Ga from the Materials Project. That heat depends on how stable solid Ta₄C₃ really is, for which only a predicted structure was used. The higher the heat at saturation, the less dissolves.", "With the Cu on Ga, relaxing moves the nearest atoms: 6 Ta by 0.01 Å outwards; 6 Ga by 0.09 Å inwards. The Cu stays on the site, and as nearest neighbours has 6 Ta at 2.82 Å and 6 Ga at 3.00 Å. By the cell's stress and the host's bulk modulus, each atom of Cu would hardly change the crystal's volume, by 0.0 Å³. The Cu has next to no moment.", "On Ta2 the Cu would change the volume by −0.1 Å³, and has 3 C at 2.29 Å and 3 Ga at 2.63 Å. On C it would change the volume by +10.8 Å³, and has 6 Ta at 2.32 to 2.42 Å. On Ta1 it would change the volume by +0.1 Å³, and has 6 C at 2.25 Å.", "No site between the atoms was calculated. Each cell was relaxed again after the Cu had been pushed 0.3 Å off its place, so that no symmetry could hold it. That gained no more than 0.02 eV. A lower form may still have been missed. Zero-point motion and the entropy of vibrations are left out."]}, "run_times": {"this_property": ["Choice of a supercell: 2 s on 16 vCPUs (AMD EPYC).", "r²SCAN single point, 3 runs (12 atoms, 1,323 k-points): 25 to 34 s each on 4 vCPUs (Intel Xeon), summing to 93 s.", "r²SCAN single point, 8 runs (108 atoms): from 2.4 min (18 k-points, spin-polarised) to 6.9 min (147 k-points) on 16 vCPUs (Intel Xeon), summing to 29 min.", "r²SCAN relaxation in a fixed cell, 12 runs (108 atoms, 18 k-points): from 37 s (4 steps) to 7.2 min (6 steps) on 16 vCPUs, summing to 30 min.", "Together these used 16 vCPU-hours.", "Its runs, timed or not, include those on the perfect crystal, but not any shared ones behind its elements' energies and its competing phases."]}}